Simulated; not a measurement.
{"formula": "Sc4NiAu2Zn", "space_group": "R-3m", "property": "electric field gradients and quadrupole couplings", "method": {"name": "r²SCAN", "program": "our DFT code", "known_error": "These runs use's own PAW data, which differ from the ground state's."}, "notes": ["The gradients are for atoms at rest. Vzz is the tensor's principal value of largest size. A coupling is the size of eQVzz/h, for the isotope's tabulated quadrupole moment Q (Stone, IAEA, INDC(NDS)-0833, 2021). A site's number counts its element's sites in the structure's order.", "Spin–orbit coupling is left out, which can move the gradients at and beside Au. In our tests it moved some heavy elements' by next to nothing, and Bi's in Bi₂Se₃ by over half."], "caution": "Some of these results are doubtful; see the notes after them.", "values": {"sites": {"Sc1": {"Vzz_1e21_V_per_m2": -0.07, "asymmetry": 0.0, "isotope": "45Sc", "quadrupole_coupling_size_MHz": 0.387, "highest_NQR_line_MHz": 0.083}, "Sc2": {"Vzz_1e21_V_per_m2": 0.04}, "Ni": {"Vzz_1e21_V_per_m2": 0.73, "asymmetry": 0.0, "isotope": "61Ni", "quadrupole_coupling_size_MHz": 2.84, "highest_NQR_line_MHz": 1.42}, "Au": {"Vzz_1e21_V_per_m2": 1.56, "asymmetry": 0.0, "Vzz_axis": "along c (towards a neighbouring Sc)", "isotope": "197Au", "quadrupole_coupling_size_MHz": 20.6, "highest_NQR_line_MHz": 10.3}, "Zn": {"Vzz_1e21_V_per_m2": -1.24, "asymmetry": 0.0, "isotope": "67Zn", "quadrupole_coupling_size_MHz": 3.66, "highest_NQR_line_MHz": 1.1}}}, "structure": {"cell": {"a": 4.702, "c": 22.903}, "sites": [["Sc", "6c", 0, 0, 0.1198], ["Sc", "6c", 0, 0, 0.3709], ["Ni", "3a", 0, 0, 0], ["Au", "6c", 0, 0, 0.2449], ["Zn", "3b", 0, 0, 0.5]], "relaxed_in": "r²SCAN", "starting_structure": "a calculated one from the Alexandria database"}, "ground_state": {"method": "r²SCAN", "program": "our DFT code", "energy_above_hull_meV_per_atom": 32, "magnetic_order": "none"}, "notes_on_the_results": {"notes": ["By Löwdin's projections in our DFT code, Au's d orbitals hold 9.56 electrons, and dxy + dx²−y² − (dxz + dyz)/2 − dz² is 0.00, with z along the axis of Vzz. These counts move charge from anions to cations, so they compare only between sites with like neighbours, and to about 0.03 electron. A positive imbalance makes Vzz more positive, but uneven p orbitals, which aren't counted, often outweigh it.", "The gradient at Au is less sure than the known error says. Those of linear gold(I) were 11 to 38% too small, and those of square-planar gold(III) up to 1.9 mm/s off, most of all where the measured one is near zero.", "The gradient at Ni is less sure than the known error says. In our repeats of gradients over 0.3 × 10²¹ V/m² that passed our other checks, our DFT code's and VASP's sizes differed by over a quarter at 17 of 48 sites of Ni, against 4% of the sites of most other elements.", "At Sc1, Sc2, Ni and Zn, a coarser mesh of k-points may change the gradient by up to a quarter, or by 0.04 × 10²¹ V/m² where it is small.", "At Sc2 the asymmetry comes out as 0.00, and 45Sc's coupling and highest NQR line as 0.206 and 0.044 MHz. Only Vzz is given as a value, and it shows only that the gradient is near zero, since in a metal so small a one may be mostly the k-mesh's noise."]}, "run_times": {"this_property": ["Our DFT code, r²SCAN single point with electric field gradients (8 atoms, 2,916 k-points): 2.0 min on 4 vCPUs (Intel Xeon).", "Our DFT code, r²SCAN single point with electric field gradients on a coarser k-mesh as a check (8 atoms, 1,372 k-points): 42 s on 4 vCPUs (Intel Xeon).", "Our DFT code, r²SCAN single point (8 atoms, 784 k-points): 32 s on 4 vCPUs (AMD EPYC).", "Together these used 13 vCPU-minutes."]}}